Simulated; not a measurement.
{"formula": "Y2CoSn3", "space_group": "Cm", "property": "orbital make-up of the electronic states", "method": {"name": "r²SCAN, with Löwdin's projections of the states", "program": "our DFT code", "known_error": "In our tests on 61 crystals, our DFT code and VASP agreed within 0.05 eV on a centre and 1 point on a share nine times in ten, but another choice of orbitals often changes a share by 10 to 60% of itself, and typically moves a centre by 0.1 eV, or by 0.3 for an early metal's d and 0.7 for a metal's p."}, "notes": ["Our DFT code projects the states on free atoms' orbitals, made orthogonal by Löwdin's method, and our own script averages over energy, so counts and shares are approximate.", "A shell's centre is the mean energy of the middle 80% of its filled states, over all its element's atoms, and its marks are the means around their 10% and 90% points. Its count includes its share of the bonds, so a formally empty shell has one too.", "Energies are from the Fermi level, and states are counted down to −12 eV, or −17 for Y 4d, Sn 5s and Sn 5p. A shell may have gaps between its marks, so its centre is a mean and needn't be a level. Weight in a distant band can pull a mark far out, and the centre too.", "Densities of states are of both spins, and are converged to about 5%, except beside narrow peaks and in dips. Those at the Fermi level are averaged over about 0.1 eV, so beside a steep edge they take in its tail.", "The rest of the states lies in shells that aren't named, such as most elements' outer s, or in no orbital, as between the atoms. Most metals' empty p shells aren't projected on, so their neighbours' counts and shares take in part of that weight.", "The d shell of Y is wide enough to take in part of the neighbours' states, so its weight in the filled states and at the Fermi level can be too high.", "These states are calculated without spin–orbit coupling, which would split Sn 5p.", "The remaining notes are on the crystal's structure and ground state.", "r²SCAN puts the magnetic metals Cr, Fe and Co too low in energy beside many of their compounds, so one that has been made can seem unstable, most of all where that element is among its competing phases.", "r²SCAN can give a metal moments that are too large, or that the real one lacks, and can choose the wrong order."], "caution": "The crystal's structure or ground state is in some doubt; see the notes after the results.", "structure": {"cell": {"a": 10.975, "b": 4.546, "c": 7.25, "beta": 129.41}, "sites": [["Y", "2a", 0, 0, 0], ["Y", "2a", 0.1272, 0, 0.6022], ["Co", "2a", 0.3751, 0, 0.558], ["Sn", "2a", 0.3899, 0, 0.2083], ["Sn", "2a", 0.661, 0, 0.9183], ["Sn", "2a", 0.7509, 0, 0.4259]], "relaxed_in": "r²SCAN", "starting_structure": "a calculated one from the Alexandria database"}, "values": {"filled_shells": {"Y 4d": {"electrons_per_atom": 2.2, "centre_eV": -2.11, "lower_mark_eV": -6.8, "upper_mark_eV": -0.3}, "Co 3d": {"electrons_per_atom": 8.0, "centre_eV": -1.67, "lower_mark_eV": -3.0, "upper_mark_eV": -0.6}, "Sn 5s": {"electrons_per_atom": 1.4, "centre_eV": -7.65, "lower_mark_eV": -9.8, "upper_mark_eV": -3.5}, "Sn 5p": {"electrons_per_atom": 2.8, "centre_eV": -2.88, "lower_mark_eV": -6.3, "upper_mark_eV": -0.8}}, "states_at_the_fermi_level_per_eV_per_atom": 0.5, "mean_states_per_eV_per_atom_in_ranges_from_the_fermi_level": {"−1.5 to 0 eV": 0.89, "−0.3 to 0 eV": 0.61, "0 to 0.3 eV": 0.51, "0 to 1.5 eV": 0.53}, "shares_at_the_fermi_level_percent": {"Y 4d": 39, "Co 3d": 28, "Sn 5p": 24, "Sn 5s": 3, "the rest": 6}, "states_at_the_fermi_level_per_eV_per_atom_of_its_element": {"Y 4d": 0.59, "Co 3d": 0.84, "Sn 5s": 0.032, "Sn 5p": 0.24}}, "ground_state": {"method": "r²SCAN", "program": "our DFT code", "energy_above_hull_meV_per_atom": 120, "magnetic_order": "antiferromagnetic"}, "notes_on_the_results": {"notes": ["Within 1.5 eV of the Fermi level the density of states, per eV and atom and averaged over about 0.1 eV, is highest (1.15) at −1.20 eV. Within 1.5 eV of the Fermi level it is lowest (0.41) at +0.95 eV.", "The remaining notes are on the crystal's structure and ground state.", "In its magnetic order, a distortion strains the crystal by up to 0.3%, which is averaged out in the structure that is given."]}, "run_times": {"this_property": ["Our DFT code, r²SCAN single point with density of states (12 atoms, 210 k-points, 1,296-point k-mesh for the density of states, spin-polarised): 15 min on 16 vCPUs (AMD EPYC)."]}}